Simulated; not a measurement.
{"formula": "Pd5Au4Al4", "space_group": "I4/m", "property": "optical response and colour of a metal", "method": {"name": "r²SCAN", "program": "dft", "known_error": "In our tests on 21 metals, its reflectance near 633 nm missed the measured one by 4 percentage points in the median, but by 19 to 28 in copper, TiN and AuAl₂, and in an earlier test by 38 in VN."}, "notes": ["The spectrum is that of independent particles, without local fields or spin–orbit coupling. The free electrons' damping isn't calculated, but taken as 0.1 eV. The transitions between bands are smeared by 0.1 eV, and their lifetimes, which would smooth peaks and dips, are left out.", "A reflectance is a flat surface's at normal incidence, and the colour is that of its mirror reflection in daylight. They and ε are means over polarisations. The film is free-standing and has that mean ε, and the sunlight is AM1.5G. The sphere is far smaller than the wavelength, and a value for a range is a mean over photon energy.", "r²SCAN puts the filled d bands of Au too high, so any transitions from them begin too low, in a true metal by some tenths of an eV.", "The lowest plasmon is taken as the first energy at which ε₁ rises through zero with an ε₂ under 2, or under 5 if that zero is sharp. The strongest peak of energy loss can lie far higher. Over 8 eV ε₁ often grazes zero, so the plasmon can be many eV wide, and another zero could have counted. Its energy hasn't been tested against measurement."], "values": {"unscreened_plasma_energy_of_free_electrons_eV": 5.41, "least_unscreened_plasma_energy_over_polarisations_eV": 5.08, "polarisation_of_plasmon_and_onset": "along c", "lowest_plasmon_eV": 15.84, "interband_onset_eV": null, "reflectance_percent": {"450 nm": 52, "550 nm": 55, "633 nm": 62, "650 nm": 64}, "permittivity_at_633_nm": {"ε1": -8.3, "ε2": 14}, "interband_ε2": {"0.5 eV": 81, "0.75 eV": 66, "1 eV": 46, "1.25 eV": 23, "1.5 eV": 16, "2 eV": 13, "3 eV": 10, "5 eV": 6.0}, "plasmonic_quality_−ε1/ε2_at_633_nm": 0.59, "colour_CIELAB": {"L*": 80, "a*": 3, "b*": 4, "C*": 5}, "sunlight_absorbed_by_an_opaque_piece_percent": 33, "daylight_through_a_10_nm_film_percent": 31, "width_of_hyperbolic_range_eV": 0.0, "absorption_of_a_small_sphere_in_water_um2_per_um3": {"400 to 700 nm": 21, "700 to 1350 nm": 4.4}, "mean_interband_ε2_from_800_to_2500_nm": 44}, "structure": {"cell": {"a": 9.791, "c": 4.144}, "sites": [["Pd", "2a", 0, 0, 0], ["Pd", "8h", 0.316, 0.4071, 0], ["Au", "8h", 0.106, 0.6163, 0], ["Al", "8h", 0.1164, 0.2295, 0]], "relaxed_in": "r²SCAN", "starting_structure": "a calculated one from the Alexandria database"}, "ground_state": {"method": "r²SCAN", "program": "dft", "energy_above_hull_meV_per_atom": 48, "magnetic_order": "none"}, "notes_on_the_results": {"notes": ["The free electrons' plasma energy is 5.41 eV (5.1 across c and 6.0 along c). The plasmon is given for light polarised along c, where the crystal conducts best. That polarisation's ε₁ first rises through zero at 4.05 eV, but with an ε₂ of 6.2 that is too damped to count as a plasmon. The lowest zero that is sharp, or has little loss, is the plasmon at 15.84 eV.", "For light polarised along c, the ε₂ of the transitions between bands is already over 1 at 0.3 eV, the lowest energy that is looked at, so no onset is given. A clear window, in which it stays under 1 just above the plasmon, is looked for only where the plasmon lies under 5 eV.", "The absorption of a small sphere of it in water has no strong, clear peak between 0.5 and 5 eV, but rises to 68 μm² per μm³ by 5 eV. The sphere's plasmon needs ε₁ near −3.5 and a small ε₂.", "From 5.25 eV to 6.97 eV, ε₁ is negative for one polarisation and positive for another, and that is the widest of several such stretches. But to count as hyperbolic it has to be larger in size than ε₂ in both, and no such range is 0.05 eV wide. Within that stretch it comes nearest at 6.75 eV, where ε is 0.29 + 4.7i across c and −0.27 + 4.3i along c."]}, "run_times": {"this_property": ["r²SCAN single point with independent-particle optics (13 atoms, 375 k-points, 177 bands, k·p interpolation between the k-points): 2.3 min on 4 vCPUs (AMD EPYC)."]}}